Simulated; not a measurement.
{"formula": "NaIn2VF6", "space_group": "R-3m", "property": "Bader charges", "method": {"name": "r²SCAN+U (U = 1 eV on V), with Bader's analysis of the density", "program": "our DFT code", "known_error": "In our tests on over 100 crystals, our DFT code's and VASP's mean charges of an element differed by 0.01 e in the median, and by about 0.3 e at most, in perchlorates, where our DFT code's match a calculation with all the electrons."}, "notes": ["A Bader charge is not an oxidation state: in a salt it's usually smaller, and in an alloy it also counts how the atoms share the space.", "Our own script averages the atoms' charges, and gives any maximum of the density on a bond between two like atoms of a non-metal or metalloid to those atoms.", "The remaining notes are on the crystal's structure and ground state.", "In our tests on five chlorides and bromides, the gap in r²SCAN with a U was up to 1.5 eV too narrow. We have tested no fluoride, whose gap may be several eV too narrow.", "r²SCAN+U can choose the wrong magnetic order, or give one to a crystal that really has none."], "caution": "The crystal's structure or ground state is in some doubt; see the notes after the results.", "values": {"mean_charges_e": {"Na": 0.91, "In": 0.94, "V": 2.11, "F": -0.82}, "mean_basin_volumes_Å3": {"Na": 7.8, "In": 25.5, "V": 7.6, "F": 14.2}}, "structure": {"cell": {"a": 5.933, "c": 14.936}, "sites": [["Na", "3a", 0, 0, 0], ["In", "6c", 0, 0, 0.2425], ["V", "3b", 0, 0, 0.5], ["F", "18h", 0.157, 0.843, 0.5735]], "relaxed_in": "r²SCAN+U (U = 1 eV on V)", "starting_structure": "a calculated one from the Alexandria database"}, "ground_state": {"method": "r²SCAN+U", "program": "our DFT code", "energy_above_hull_meV_per_atom": 50, "magnetic_order": "ferromagnetic", "kind_of_order_is_decided_in_this_method": false}, "notes_on_the_results": {"notes": ["The remaining notes are on the crystal's structure and ground state.", "The crystal's relaxation began in space group C2/m with 10 atoms in the primitive cell, and ended within 0.03 Å of the higher symmetry of space group R-3m.", "The magnetic order is undecided, since the lowest states are too close to rank with confidence.", "The gap depends on the order: in r²SCAN+U and on the same k-points, another state, with opposed spins and no net moment, has a gap that is 0.07 eV wider."]}, "run_times": {"this_property": ["Our DFT code, r²SCAN+U single point with Bader charges (10 atoms, 240 k-points, spin-polarised): 27 s on 16 vCPUs (Intel Xeon)."]}}